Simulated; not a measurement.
{"formula": "LaOF", "space_group": "P4/nmm", "property": "phonon spectrum", "method": {"name": "harmonic phonons by finite displacements in r²SCAN", "program": "The DFT code for the forces and phonopy 4.13 for the interpolation, with our own scripts for the force constants and sums", "known_error": "In our tests of r²SCAN on insulators without moments, the highest optical frequency at Γ, without any longitudinal shift, was typically 1.3% from the measured one (91 crystals) and the entropy at 298 K 1.2% (62), with nine in ten within about 6 and 4%, but one soft polar mode was 30% too low."}, "notes": ["The force constants are from frozen waves at 15 distinct wavevectors, on a superlattice that is at least 20 Å across.", "The LO–TO splitting is from Born charges and ε∞ found by perturbation theory with r²SCAN.", "The optical frequencies at Γ are without the shift of the longitudinal modes.", "The sums over the modes are given whether or not the crystal survives to each temperature, and leave out anharmonicity and thermal expansion.", "An instability between the calculated wavevectors could be missed, as could a weak one to a uniform strain.", "The Debye temperature is that of a Debye spectrum with the same mean frequency, and can lie far from the usual one, which rests on the sound waves.", "The dispersion's lines are in the reciprocal axes of the conventional cell, and run from Γ up to the wave that doubles the primitive cell. A point with * is interpolated, which is least sure for the lowest branches, and can make a real mode imaginary. At ζ = 0 the longitudinal modes have their shift for that direction.", "The remaining notes are on the crystal's structure and ground state.", "The gap in r²SCAN is typically 20 to 30% too narrow, by our tests."], "values": {"has_imaginary_modes": false, "highest_frequency_cm-1": 545, "optical_frequencies_at_gamma_cm-1": [124, 124, 160, 160, 163, 223, 224, 260, 260, 285, 285, 350, 430, 430, 490], "highest_longitudinal_frequency_at_gamma_cm-1": 544, "frequencies_at_zone_boundary_cm-1": {"Z": [58, 58, 101, 101, 128, 162, 162, 180, 246, 248, 248, 296, 296, 312, 384, 430, 430, 544], "R": [96, 96, 101, 101, 184, 184, 213, 213, 231, 231, 264, 264, 361, 361, 366, 366, 485, 485], "X": [102, 102, 116, 116, 178, 178, 208, 208, 215, 215, 232, 232, 365, 365, 371, 371, 498, 498], "M": [116, 116, 124, 124, 135, 135, 213, 213, 227, 227, 258, 258, 274, 274, 333, 333, 541, 541], "A": [133, 133, 137, 137, 152, 152, 198, 198, 254, 254, 256, 256, 284, 284, 310, 310, 537, 537]}, "dispersion_cm-1": {"(ζ, 0, 0)": {"ζ = 0": [0, 0, 0, 124, 124, 160, 163, 182, 223, 224, 260, 260, 285, 350, 430, 430, 490, 531], "ζ = 1/8*": [30, 36, 55, 122, 134, 165, 165, 186, 218, 223, 257, 260, 292, 351, 423, 425, 491, 528], "ζ = 1/4": [56, 66, 104, 119, 158, 173, 178, 192, 208, 219, 248, 257, 310, 351, 410, 412, 489, 520], "ζ = 3/8*": [86, 87, 112, 129, 175, 176, 196, 201, 212, 214, 233, 250, 336, 356, 390, 391, 491, 509], "ζ = 1/2": [102, 102, 116, 116, 178, 178, 208, 208, 215, 215, 232, 232, 365, 365, 371, 371, 498, 498]}, "(ζ, ζ, 0)": {"ζ = 0": [0, 0, 0, 124, 124, 160, 163, 182, 223, 224, 260, 260, 285, 350, 430, 430, 490, 531], "ζ = 1/8*": [36, 41, 85, 124, 142, 155, 173, 200, 213, 222, 248, 266, 280, 350, 412, 424, 494, 533], "ζ = 1/4": [75, 77, 128, 144, 149, 178, 190, 190, 213, 218, 241, 267, 272, 346, 360, 397, 509, 535], "ζ = 3/8*": [106, 106, 131, 131, 147, 160, 206, 211, 212, 215, 260, 267, 274, 294, 338, 354, 531, 539], "ζ = 1/2": [116, 116, 124, 124, 135, 135, 213, 213, 227, 227, 258, 258, 274, 274, 333, 333, 541, 541]}, "(0, 0, ζ)": {"ζ = 0": [0, 0, 0, 124, 124, 160, 160, 163, 223, 260, 260, 285, 285, 350, 381, 430, 430, 544], "ζ = 1/8*": [16, 16, 38, 122, 122, 160, 160, 175, 220, 260, 260, 286, 286, 346, 381, 430, 430, 545], "ζ = 1/4*": [33, 33, 75, 115, 115, 160, 160, 203, 210, 257, 257, 289, 289, 335, 381, 430, 430, 545], "ζ = 3/8*": [49, 49, 107, 107, 109, 161, 161, 193, 232, 252, 252, 294, 294, 320, 383, 430, 430, 545], "ζ = 1/2": [58, 58, 101, 101, 128, 162, 162, 180, 246, 248, 248, 296, 296, 312, 384, 430, 430, 544]}}, "density_of_states": {"bin_width_cm-1": 40, "percent_of_modes": [0, 3, 12, 12, 14, 13, 15, 5, 8, 5, 3, 1, 5, 5]}, "mean_frequency_cm-1": 251, "mean_frequency_by_element_cm-1": {"La": 146, "O": 377, "F": 230}, "debye_temperature_of_the_mean_frequency_K": 481, "widest_gap_cm-1": 0, "zero_point_energy_meV_per_atom": 46.7, "vibrational_free_energy_meV_per_atom": {"50 K": 46, "100 K": 44, "200 K": 32, "298 K": 10, "600 K": -97, "1000 K": -297}, "vibrational_entropy_J_per_K_mol_atoms": {"50 K": 1.6, "100 K": 6.7, "200 K": 17.2, "298 K": 25.3, "600 K": 41.5, "1000 K": 53.9}, "isochoric_heat_capacity_J_per_K_mol_atoms": {"50 K": 4.0, "100 K": 11.1, "200 K": 18.8, "298 K": 21.7, "600 K": 24.0, "1000 K": 24.6}, "isochoric_specific_heat_at_298_K_J_per_g_K": 0.374, "mean_on_site_force_constant_N_per_m": {"La": 212, "O": 145, "F": 64}, "rms_displacement_along_one_axis_at_298_K_Å": {"La": 0.068, "O": 0.082, "F": 0.103}, "rms_displacement_along_one_axis_at_0_K_Å": {"La": 0.032, "O": 0.057, "F": 0.065}, "rms_displacement_by_axis_at_298_K_Å": {"La": {"c": 0.066, "perpendicular to c": 0.069}, "O": {"c": 0.087, "perpendicular to c": 0.079}, "F": {"c": 0.093, "perpendicular to c": 0.108}}}, "structure": {"origin_choice": 2, "cell": {"a": 4.076, "c": 5.827}, "sites": [["La", "2c", 0.25, 0.25, 0.2156], ["O", "2a", 0.75, 0.25, 0], ["F", "2b", 0.75, 0.25, 0.5]], "relaxed_in": "r²SCAN", "starting_structure": "a calculated one from the Materials Project"}, "ground_state": {"method": "r²SCAN", "program": "dft", "energy_above_hull_meV_per_atom": 0, "magnetic_order": "none"}, "notes_on_the_results": {"notes": ["The zone's boundary is listed only where a wave doubles the cell. The softest mode there has 89% of its kinetic energy on La and 11% on O, and moves the atoms mostly perpendicular to c.", "The spectrum has no gap wider than 6 cm⁻¹."]}, "run_times": {"this_property": ["r²SCAN single point, 19 runs: from 6 s (6 atoms, 128 k-points) to 21 s (12 atoms, 64 k-points) on 4 vCPUs (AMD EPYC), summing to 4.6 min.", "r²SCAN single point, 37 runs: from 12 s (24 atoms, 32 k-points) to 72 s (48 atoms, 16 k-points) on 16 vCPUs, summing to 13 min.", "r²SCAN DFPT permittivity and Born charges with their ground state (6 atoms, 96 k-points, further k-points of its own for the field's response): 10 s on 4 vCPUs (Intel Xeon).", "phonopy, phonon spectrum and thermal properties from given force constants (6 atoms): 2 s on 4 vCPUs (AMD EPYC).", "phonopy, phonon density of states from given force constants (6 atoms): 2 s on 4 vCPUs (AMD EPYC).", "phonopy, phonon dispersion from given force constants (6 atoms): 2 s on 4 vCPUs (AMD EPYC).", "Together these used 3.9 vCPU-hours."]}}